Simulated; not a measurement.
{"formula": "MgPtSn", "space_group": "Pnma", "property": "Bader charges", "method": {"name": "r²SCAN, with Bader's analysis of the density", "program": "our DFT code", "known_error": "In our tests on over 100 crystals, our DFT code's and VASP's mean charges of an element differed by 0.01 e in the median, and by about 0.3 e at most, in perchlorates, where our DFT code's match a calculation with all the electrons."}, "notes": ["A Bader charge is not an oxidation state: in a salt it's usually smaller, and in an alloy it also counts how the atoms share the space.", "Our own script averages the atoms' charges, and gives any maximum of the density on a bond between two like atoms of a non-metal or metalloid to those atoms.", "Electrons between the atoms, as in an electride, count as an atom's unless the density has a maximum there.", "The values leave out spin–orbit coupling."], "caution": "The crystal's structure or ground state is in some doubt; see the notes after the results.", "structure": {"cell": {"a": 6.742, "b": 4.039, "c": 8.621}, "sites": [["Mg", "4c", -0.0197, 0.25, 0.1778], ["Pt", "4c", 0.2206, 0.25, 0.6486], ["Sn", "4c", 0.3283, 0.25, 0.9451]], "relaxed_in": "r²SCAN", "starting_structure": "a guess, made by putting other elements into a known structure and scaling its cell"}, "values": {"mean_charges_e": {"Mg": 1.61, "Pt": -1.91, "Sn": 0.3}, "mean_basin_volumes_Å3": {"Mg": 6.5, "Pt": 30.1, "Sn": 22.1}}, "ground_state": {"method": "r²SCAN", "program": "our DFT code", "energy_above_hull_meV_per_atom": 92, "magnetic_order": "none"}, "notes_on_the_results": {"notes": ["The remaining notes are on the crystal's structure and ground state.", "The crystal's relaxation moved far from the starting structure.", "The crystal lies 92 meV per atom above another structure of this formula, one from OQMD in space group F-43m."]}, "run_times": {"this_property": ["Our DFT code, r²SCAN single point with Bader charges (12 atoms, 360 k-points): 67 s on 4 vCPUs (Intel Xeon)."]}}